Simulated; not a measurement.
{"formula": "Pr7SiBr12", "space_group": "R-3", "property": "Bader charges", "method": {"name": "r²SCAN+rVV10, with Bader's analysis of the density", "program": "our DFT code", "known_error": "In our tests on ten compounds of lanthanides with 4f in the core, our DFT code's charge on the lanthanide was 0.03 to 0.08 e higher than VASP's, and no other element's differed by more."}, "notes": ["Sites are numbered by element in the order of the structure's list, and are given only where an element's atoms differ by 0.05 e or more.", "A Bader charge is not an oxidation state: in a salt it's usually smaller, and in an alloy it also counts how the atoms share the space.", "Our own script averages the atoms' charges, and gives any maximum of the density on a bond between two like atoms of a non-metal or metalloid to those atoms.", "Electrons between the atoms, as in an electride, count as an atom's unless the density has a maximum there.", "The remaining notes are on the crystal's structure and ground state.", "Pr is calculated as trivalent, with its 4f electrons held in the core, so their moment and levels are left out. Its PAW file is pslibrary's, regenerated with an added f projector that was set by agreement with VASP."], "caution": "The crystal's structure or ground state is in some doubt; see the notes after the results.", "structure": {"cell": {"a": 15.056, "c": 10.193}, "sites": [["Pr", "3a", 0, 0, 0], ["Pr", "18f", 0.0502, 0.1718, 0.3414], ["Si", "3b", 0, 0, 0.5], ["Br", "18f", 0.0222, 0.591, 0.1696], ["Br", "18f", 0.0534, 0.1862, 0.843]], "relaxed_in": "r²SCAN+rVV10", "starting_structure": "a calculated one from the Alexandria database"}, "values": {"mean_charges_e": {"Pr": 1.63, "Si": -2.29, "Br": -0.76}, "charges_of_unlike_sites_e": {"Pr1": 1.82, "Pr2": 1.6}, "mean_basin_volumes_Å3": {"Pr": 22.4, "Si": 33.3, "Br": 39.1}}, "ground_state": {"method": "r²SCAN+rVV10", "program": "our DFT code", "energy_above_hull_meV_per_atom": 19, "magnetic_order_without_4f_moments": "none"}, "notes_on_the_results": {"notes": ["The remaining notes are on the crystal's structure and ground state.", "In our runs, under 1% of the halogen-rich crystals that began from a measured structure were metals without moments. So the real crystal may distort, split its valences or take moments, and have a gap, though HSE06 seldom opened one in such a metal's own structure."]}, "run_times": {"this_property": ["Our DFT code, r²SCAN+rVV10 single point with Bader charges (20 atoms, 162 k-points): 24 s on 16 vCPUs (AMD EPYC)."]}}